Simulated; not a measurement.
{"formula": "Mn5Ru3", "space_group": "Pmmm", "property": "relaxed structure and formation energy", "method": {"name": "r²SCAN", "program": "dft", "known_error": "On magnetic metals in our tests, it missed measured formation enthalpies by 0.08 eV per atom and volumes by 2% on average. Its competing phases and elements may have used any of our builds. Put on one zero, their energies agreed within 0.13 meV per atom in nine of ten, but about one magnetic run in fifty ended in another state."}, "notes": ["A learned potential took the relaxation's first steps, and DFT finished it. No distortion of lower symmetry was looked for, except any that an order of spins or orbitals brings, so the crystal may be unstable against one.", "The hull is built from a list of measured and predicted phases of these elements, in the same method. Most of those were relaxed by a learned potential and then loosely by DFT, which in a few left the potential's cell as it was.", "In our tests the cohesive energies of 22 transition metals missed by 0.4 eV per atom on average, and a compound carries its elements' errors in proportion.", "The states at the Fermi level are averaged over about 0.1 eV.", "A label such as Mn1 counts that element's sites, in the structure's order.", "The formation energy is relative to antiferromagnetic δ-Mn (lower in r²SCAN than its usual form) and hcp Ru.", "Our list of phases has no other structure of this formula, so none was compared.", "r²SCAN can give a metal moments that are too large, or that the real one lacks, and can choose the wrong order.", "r²SCAN's large moments on Mn made several metals' volumes over 5% too large in our tests."], "structure": {"cell": {"a": 3.098, "b": 4.203, "c": 8.383}, "sites": [["Mn", "1a", 0, 0, 0], ["Mn", "1c", 0, 0, 0.5], ["Mn", "1f", 0.5, 0.5, 0], ["Mn", "2r", 0, 0.5, 0.2527], ["Ru", "1h", 0.5, 0.5, 0.5], ["Ru", "2s", 0.5, 0, 0.2471]], "relaxed_in": "r²SCAN", "before_relaxation": {"source": "a calculated one from the Alexandria database", "space_group": "Pmmm", "cell": {"a": 3.06, "b": 4.19, "c": 8.333}, "sites": [["Mn", "1a", 0, 0, 0], ["Mn", "1c", 0, 0, 0.5], ["Mn", "1f", 0.5, 0.5, 0], ["Mn", "2r", 0, 0.5, 0.2452], ["Ru", "1h", 0.5, 0.5, 0.5], ["Ru", "2s", 0.5, 0, 0.2469]]}}, "values": {"formation_energy_eV_per_atom": -0.116, "energy_above_hull_meV_per_atom": 20, "cohesive_energy_eV_per_atom": 4.5, "band_gap_eV": 0.0, "states_at_fermi_level_per_eV_per_atom": 0.61, "unenhanced_sommerfeld_coefficient_mJ_per_K2_per_mol_of_atoms": 1.44, "density_g_per_cm3": 8.79, "volume_Å3_per_atom": 13.65, "magnetic_order": "ferrimagnetic", "kind_of_order_is_decided_in_this_method": true, "net_moment_μB_per_formula_unit": 10.58, "dimensions_of_bonding": 3, "is_polar": false, "nearest_neighbours_Å": {"Mn–Ru": 2.59, "Mn–Mn": 2.61}, "neighbours": {"Mn1": "4 Ru at 2.59 Å and 8 Mn (4 at 2.61 and 4 at 2.98 Å)", "Mn2": "8 Ru (4 at 2.61 and 4 at 2.63 Å) and 4 Mn at 2.95 Å", "Mn3": "8 Mn (4 at 2.61 and 4 at 2.62 Å) and 4 Ru at 2.95 Å", "Mn4": "6 Ru (2 at 2.59 and 4 at 2.61 Å) and 6 Mn (2 at 2.62, 2 at 2.95 and 2 at 2.98 Å)", "Ru1": "8 Mn (4 at 2.59 and 4 at 2.61 Å) and 6 Ru (4 at 2.98 and 2 at 3.10 Å)", "Ru2": "10 Mn (8 at 2.59 to 2.63 and 2 at 2.95 Å) and 4 Ru (2 at 2.98 and 2 at 3.10 Å)"}, "lowest_mixture_of_other_formulas": [{"formula": "MnRu", "space_group": "Pm-3m", "share_of_atoms": 0.5, "formation_energy_eV_per_atom": -0.122, "structure_is_by_analogy": true}, {"formula": "Mn3Ru", "space_group": "P4/mmm", "share_of_atoms": 0.5, "formation_energy_eV_per_atom": -0.151, "structure_is_from": "our own calculations"}], "energy_above_that_mixture_meV_per_atom": 20}, "run_times": {"relaxation_and_ground_state": ["The learned potential PET-OMat, first guess at the structure, which DFT may not use (8 atoms): 8 s on 4 vCPUs (AMD EPYC).", "r²SCAN single point, 2 runs (8 atoms, spin-polarised): 36 s (80 k-points) and 57 s (288 k-points, light settings) on 4 vCPUs (Intel Xeon).", "r²SCAN relaxation, 6 runs (8 atoms, spin-polarised): from 12 s (392 k-points, 5 steps) to 25 s (324 k-points, 7 steps) on 16 vCPUs, summing to 1.7 min.", "r²SCAN single point, 13 runs (8 atoms, spin-polarised, light settings): from 16 s to 28 s (both of those: 288 k-points) on 4 vCPUs (Intel Xeon), summing to 4.6 min.", "r²SCAN single point, 18 runs (spin-polarised): from 8 s (16 atoms, 144 k-points, light settings) to 39 s (16 atoms, 128 k-points, light settings) on 16 vCPUs, summing to 5.2 min.", "r²SCAN single point with band energies (8 atoms, 800 k-points, bands at 342 k-points, spin-polarised): 12 s on 16 vCPUs (AMD EPYC).", "Together these used 2.3 vCPU-hours."]}}